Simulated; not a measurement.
{"formula": "ScBO3", "space_group": "R-3c", "property": "vacancy", "of": {"defect": "Sc vacancy", "charge": 0}, "method": {"name": "r²SCAN supercell, relaxed in a fixed cell", "program": "dft", "known_error": "In 25 pure metals the vacancy's energy was 0.3 eV from the measured one on average and up to 1.1 eV off, and five vacancies other than O's in compounds with a gap were 0.2 to 1.1 eV too low; no alloy or metallic compound was checked, and of magnetic compounds only two oxides, whose O vacancies were 0.3 and 0.9 eV too high."}, "notes": ["It is in a supercell of 110 atoms that repeats every 10.6 Å.", "In the compound the chemical potential of Sc is at most its element's, and wherever it is lower, the vacancy costs less by as much.", "Only the neutral defect was calculated, though in a crystal with a gap a charged one may cost less.", "The remaining notes are on the crystal's structure and ground state.", "The gap in r²SCAN is typically 20 to 30% too narrow, by our tests."], "caution": "Some of these results are doubtful; see the notes after them.", "structure": {"cell": {"a": 4.763, "c": 15.302}, "sites": [["Sc", "6b", 0, 0, 0], ["B", "6a", 0, 0, 0.25], ["O", "18e", 0.2893, 0, 0.25]], "relaxed_in": "r²SCAN", "starting_structure": "a measured one from the Crystallography Open Database"}, "values": {"formation_energy_with_its_atom_put_in_its_element_eV": 15.57, "the_same_with_no_atom_moved_eV": 16.11, "element_as": "hcp Sc (space group P6_3/mmc, ferromagnetic in r²SCAN, unlike the real metal; the moments lower that metal by about 40 meV per Sc atom)", "change_of_net_moment_muB": 3.0}, "ground_state": {"method": "r²SCAN", "program": "dft", "energy_above_hull_meV_per_atom": 0, "magnetic_order": "none"}, "notes_on_the_results": {"notes": ["Relaxing moves the nearest atoms: 6 O by 0.16 Å outwards.", "The crystal's gap in r²SCAN is 4.81 eV, and the vacancy leaves 1.0 electrons in it, about 0.5 eV above the valence band, and 3.0 empty states in it, about 0.5 eV above the valence band. Further filled levels lie up to about 0.2 eV above the valence band.", "Many real oxides, nitrides and halides trap a hole on one or two anions beside a cation's vacancy, and a functional without exact exchange tends to spread it. So such a vacancy's empty levels may lie much deeper in the gap, and nothing here shows that it is a shallow acceptor.", "A learned potential (PET-OMat) gave DFT its first guess, and found no other low minimum by pushing the atoms around this vacancy. Two further starting structures for DFT had a new bond between two of the vacancy's anions. Those gave no clearly lower form. Also relaxed: the same site from a starting structure with bonded anions, 0.48 eV higher (its largest move is O's 1.65 Å, its shortest new contact is O–O at 1.46 Å and its highest filled level lies about 0.5 eV above the valence band); the same site from a starting structure with bonded anions, 0.81 eV higher (its largest move is O's 1.40 Å, its shortest new contact is O–O at 1.47 Å and its highest filled level lies about 0.5 eV above the valence band)."]}, "run_times": {"this_property": ["The learned potential PET-OMat, relaxations of a supercell with a vacancy (109 atoms, 1 defect position): 71 s on 16 vCPUs (Intel Xeon).", "r²SCAN relaxation in a fixed cell, 7 runs (8 k-points): from 29 s (110 atoms, 5 steps) to 4.3 min (109 atoms, spin-polarised, 8 steps) on 16 vCPUs, summing to 16 min.", "r²SCAN single point, 10 runs (109 atoms, spin-polarised): from 46 s (8 k-points) to 81 s (18 k-points) on 16 vCPUs (AMD EPYC), summing to 11 min.", "r²SCAN single point, 2 runs (10 atoms): 9 s (88 k-points) and 17 s (198 k-points) on 4 vCPUs (AMD EPYC).", "Together these used 7.5 vCPU-hours.", "Its runs, timed or not, include those on the perfect crystal, but not any shared ones behind its element's energy."]}}